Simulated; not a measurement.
{"material": "amorphous SiO₂/largely crystalline HfO₂ with an oxide layer of 75% P and 25% Po", "family": "dipole layers between amorphous silica and largely crystalline hafnia", "design": {"dopant": "P", "codopant": "Po", "share": 25}, "added_cations_1e14_per_cm2": {"P": 5.44, "Po": 1.81}, "method": "Learned potentials made this structure. NEP89 quenched the two films, and PET-MAD relaxed them, and then, with every mass set to 25 u, melted the middle of the stack at 5000 K, held it at 3200 K for 4.5 ps, cooled it to 1400 K in 9 ps and then to 100 K, and relaxed it. r²SCAN at 500 eV (PAW, Γ point, dipole correction) then relaxed it for up to 12 steps, towards 0.12 eV/Å. Atoms tagged 0 stayed where the potentials put them, and those tagged 2 moved as one body. The undoped stacks' and crystalline oxides' values were calculated beforehand in the DFT code, with the same PAW files. A threshold shift is the vacuum step of a blank, which is the same stack with a layer of HfO₂, less this stack's. In trials with P alone, no chain of bonds joined the silica to the hafnia in 3 of 16 cells. The shift of such a cell is that of two separate faces with the oxide between them, and not of a bonded gate stack.", "check_against_measurements": "This method missed its check: for six elements, differences between mean shifts were 0.32 V off, where 0.25 was allowed and predicting no change gives 0.44. That supports a large change's direction, and not its size. The other quantities are unchecked. No measured shift was compared for P. No measured shift was compared for Po.", "limits": "There is no silicon channel, gate metal or fixed charge, and the layer was put at the interface by hand. The potentials have no explicit long-range electrostatics. PET-MAD's energies favour large dipoles more than r²SCAN's do, so it probably exaggerates differences between layers. The slab's free faces can set its gap. The melt's height is fixed by an assumed volume for each oxide, which the added thickness mostly repeats.", "note": "This is one small glass. Its step scatters from glass to glass by 0.6 to 1.2 V, depending on the layer, so only the mean of many is a prediction. A state's shares are as the DFT code divides it among the atoms, and another division would give other shares.", "zero_of_the_shifts": "The blank only adds HfO₂ to HfO₂, which should shift nothing, yet its vacuum step lies 0.26 ± 0.05 V from that of the stack with no layer, for an unknown cause. So the zero of these shifts is unsure by about that much, and those from the blank were mostly more negative than the measured ones.", "threshold_shift_of_all_cells_V": {"mean": -1.216, "standard_error": 0.086, "cells": 121, "mean_from_the_stack_with_no_layer": -0.967}, "r2SCAN": {"vacuum_step_hafnia_less_silica_eV": -1.468, "slab_gap_eV": 4.09, "highest_filled_state_shares": {"O": 0.93, "Si": 0.0, "Hf": 0.06, "P": 0.0, "Po": 0.0}, "lowest_empty_state_shares": {"O": 0.51, "Si": 0.05, "Hf": 0.02, "P": 0.0, "Po": 0.42}, "threshold_shift_V": -0.076, "largest_force_left_eV_per_angstrom": 0.099, "dopants": {"P": {"effective_coordination_number": 3.96, "oxygen_bond_angstrom": 1.536, "share_of_its_oxygens_on_Si": 0.38, "share_of_its_oxygens_on_Hf": 0.58}, "Po": {"effective_coordination_number": 3.52, "oxygen_bond_angstrom": 2.065, "share_of_its_oxygens_on_Si": 0.71, "share_of_its_oxygens_on_Hf": 0.29}}, "Si_O_Si_bridges": 41, "oxygens_on_one_Si": 15, "O_O_bonds": 0}, "structure_from_the_learned_potentials": {"cell_angstrom": [10.5, 10.5, 30.0], "elements": "O Si Si Si O O O Si O O O O O O O Si O O Si Si O O Si O O Si O O Si O Si O Si O Si O O O Si O O O O O Si Si O O O Si O O O O Si O O Si O O O O O Si O Si O Si Si Si O O O O O Hf O Hf O O Hf Hf Hf Hf Hf O O O Hf O O O O Hf O Hf O O O O O O O O O O O O O Hf O Hf Hf O Hf Hf O O O O Hf Hf O O O Hf O O Hf O Hf Hf Hf O O O Hf O O O O Hf O O P Po P O O O O O O Po O O O O O P O O O P O O P O O O P", "tags": "111010100110101011000100100011101000011111101111011010101000010100111010111121111111212121222221221212221222122122211111211122211122221122122121111111111111111111111111111", "positions_angstrom": [[7.703, 1.575, 11.699], [6.428, 8.287, 10.191], [3.297, 7.978, 10.481], [6.634, 8.382, 7.363], [5.541, 0.59, 12.501], [3.826, 2.789, 8.678], [6.768, 9.278, 11.414], [9.465, 2.589, 8.13], [0.504, 2.255, 7.667], [8.529, 3.424, 14.524], [2.112, 7.392, 9.524], [0.215, 10.23, 7.624], [10.427, 8.57, 13.844], [9.564, 5.928, 5.943], [4.854, 7.823, 10.082], [0.152, 10.073, 5.989], [1.622, 3.29, 10.268], [3.498, 4.975, 12.807], [8.408, 1.641, 5.694], [4.251, 2.934, 7.138], [5.741, 6.997, 7.365], [3.026, 9.552, 10.572], [5.97, 5.375, 7.286], [7.142, 5.053, 6.222], [10.212, 5.972, 13.086], [5.689, 0.572, 5.956], [8.088, 7.968, 6.819], [10.138, 7.206, 8.254], [2.019, 0.162, 11.117], [1.983, 6.78, 14.193], [6.894, 5.308, 10.222], [8.391, 1.663, 7.328], [4.424, 4.5, 11.525], [6.766, 9.087, 8.805], [2.854, 0.858, 6.001], [1.548, 0.157, 5.329], [4.211, 0.313, 5.286], [1.233, 0.746, 9.847], [0.91, 6.364, 9.05], [4.111, 2.25, 14.03], [5.78, 5.327, 11.416], [3.175, 7.421, 12.008], [3.614, 4.932, 10.191], [4.683, 4.481, 6.839], [8.61, 2.749, 11.063], [3.312, 6.526, 13.319], [7.305, 6.886, 10.165], [9.247, 2.245, 9.674], [3.076, 2.492, 6.076], [4.354, 1.653, 12.537], [1.785, 5.092, 8.376], [6.43, 4.784, 8.721], [7.928, 4.186, 10.757], [9.149, 4.119, 7.734], [7.097, 3.567, 15.151], [2.651, 0.53, 7.612], [3.188, 0.76, 16.321], [9.586, 7.378, 6.72], [9.504, 0.503, 5.295], [8.792, 3.213, 5.295], [6.974, 1.133, 5.105], [4.738, 2.937, 11.616], [6.045, 9.573, 6.45], [7.177, 0.114, 12.308], [5.433, 1.809, 6.992], [8.686, 4.574, 6.24], [10.228, 0.568, 14.108], [0.349, 6.991, 14.126], [2.678, 3.971, 9.26], [1.196, 0.878, 8.246], [0.15, 5.76, 10.374], [10.424, 8.464, 5.823], [8.36, 9.166, 17.366], [7.027, 3.772, 16.797], [8.411, 2.465, 21.27], [8.834, 6.587, 19.539], [10.149, 1.283, 23.08], [3.01, 3.168, 20.453], [6.391, 10.028, 18.887], [8.101, 4.895, 20.477], [6.531, 8.305, 17.331], [9.987, 3.753, 20.794], [10.365, 9.304, 20.78], [4.469, 0.132, 17.762], [6.649, 5.062, 24.468], [0.007, 5.565, 20.288], [4.9, 9.014, 24.833], [4.892, 2.715, 21.184], [4.9, 7.646, 23.362], [2.806, 8.128, 19.151], [3.145, 3.812, 22.882], [6.649, 6.53, 23.074], [10.152, 3.811, 22.885], [10.148, 5.06, 24.471], [3.147, 1.282, 23.077], [8.311, 0.272, 18.4], [4.896, 3.765, 24.833], [1.402, 9.011, 24.834], [6.278, 6.699, 16.083], [10.148, 6.53, 23.078], [4.651, 8.757, 17.325], [1.401, 3.764, 24.845], [1.398, 0.953, 24.895], [8.399, 0.957, 24.894], [1.426, 10.391, 20.961], [8.395, 6.209, 24.892], [6.656, 3.809, 22.885], [4.9, 0.955, 24.887], [8.404, 7.76, 21.241], [4.899, 2.396, 23.361], [6.656, 9.059, 22.879], [10.13, 2.392, 15.141], [1.398, 7.645, 23.36], [1.398, 6.207, 24.892], [8.4, 7.648, 23.36], [1.655, 6.614, 19.489], [8.394, 1.155, 16.161], [10.327, 7.942, 19.285], [6.409, 2.08, 14.971], [1.425, 7.783, 21.286], [10.149, 10.308, 24.465], [3.089, 9.275, 20.702], [8.931, 9.922, 12.267], [7.426, 0.013, 14.034], [3.151, 6.531, 23.078], [6.651, 10.311, 24.464], [10.151, 9.06, 22.878], [8.496, 10.158, 20.317], [6.761, 3.454, 20.751], [6.953, 7.438, 19.123], [1.398, 2.398, 23.369], [8.401, 2.4, 23.367], [3.148, 10.307, 24.464], [8.404, 3.765, 24.844], [2.809, 4.978, 19.934], [3.86, 0.257, 19.614], [3.148, 5.06, 24.469], [6.652, 1.282, 23.074], [1.261, 2.797, 21.271], [4.901, 6.207, 24.895], [8.402, 9.014, 24.835], [6.752, 8.874, 20.624], [3.148, 9.059, 22.877], [2.075, 2.172, 18.814], [7.13, 0.744, 15.34], [3.008, 2.654, 15.645], [0.631, 1.883, 18.382], [2.904, 1.158, 12.004], [0.618, 1.86, 16.84], [4.677, 6.773, 14.203], [1.113, 5.919, 17.613], [10.298, 6.754, 15.65], [5.134, 2.218, 17.509], [0.8, 4.494, 11.866], [10.39, 4.284, 16.146], [6.232, 10.405, 16.229], [5.819, 4.164, 18.982], [4.935, 8.284, 21.199], [10.428, 0.56, 18.784], [6.264, 3.109, 17.981], [1.402, 2.77, 14.35], [0.91, 10.001, 12.131], [7.275, 2.25, 18.814], [5.311, 5.818, 15.294], [10.217, 3.006, 18.909], [9.099, 5.88, 17.628], [10.192, 9.93, 13.099], [9.851, 3.072, 12.099], [6.246, 4.788, 14.494], [4.286, 5.026, 16.022], [10.363, 5.655, 16.774]]}, "structure_after_r2SCAN": {"cell_angstrom": [10.5, 10.5, 30.0], "elements": "O Si Si Si O O O Si O O O O O O O Si O O Si Si O O Si O O Si O O Si O Si O Si O Si O O O Si O O O O O Si Si O O O Si O O O O Si O O Si O O O O O Si O Si O Si Si Si O O O O O Hf O Hf O O Hf Hf Hf Hf Hf O O O Hf O O O O Hf O Hf O O O O O O O O O O O O O Hf O Hf Hf O Hf Hf O O O O Hf Hf O O O Hf O O Hf O Hf Hf Hf O O O Hf O O O O Hf O O P Po P O O O O O O Po O O O O O P O O O P O O P O O O P", "tags": "111010100110101011000100100011101000011111101111011010101000010100111010111121111111212121222221221212221222122122211111211122211122221122122121111111111111111111111111111", "positions_angstrom": [[7.578, 1.625, 11.628], [6.376, 8.285, 10.166], [3.256, 8.012, 10.392], [6.634, 8.382, 7.363], [5.437, 0.647, 12.445], [3.826, 2.789, 8.678], [6.629, 9.283, 11.397], [9.465, 2.589, 8.13], [0.504, 2.255, 7.667], [8.304, 3.48, 14.311], [2.094, 7.371, 9.456], [0.215, 10.23, 7.624], [10.229, 8.583, 13.68], [9.564, 5.928, 5.943], [4.811, 7.814, 10.014], [0.152, 10.073, 5.989], [1.69, 3.318, 10.324], [3.351, 5.058, 12.678], [8.408, 1.641, 5.694], [4.251, 2.934, 7.138], [5.741, 6.997, 7.365], [2.99, 9.59, 10.434], [5.97, 5.375, 7.286], [7.142, 5.053, 6.222], [10.085, 5.964, 12.975], [5.689, 0.572, 5.956], [8.088, 7.968, 6.819], [10.138, 7.206, 8.254], [1.981, 0.153, 11.067], [1.811, 6.832, 14.059], [6.87, 5.324, 10.222], [8.391, 1.663, 7.328], [4.359, 4.556, 11.461], [6.766, 9.087, 8.805], [2.854, 0.858, 6.001], [1.548, 0.157, 5.329], [4.211, 0.313, 5.286], [1.19, 0.805, 9.839], [0.893, 6.333, 9.016], [3.965, 2.351, 13.97], [5.746, 5.336, 11.408], [3.093, 7.524, 11.935], [3.639, 4.996, 10.082], [4.683, 4.481, 6.839], [8.556, 2.766, 11.051], [3.163, 6.6, 13.223], [7.272, 6.902, 10.173], [9.242, 2.283, 9.68], [3.076, 2.492, 6.076], [4.249, 1.708, 12.506], [1.747, 5.05, 8.337], [6.43, 4.784, 8.721], [7.927, 4.231, 10.767], [9.149, 4.119, 7.734], [6.879, 3.564, 14.957], [2.651, 0.53, 7.612], [2.957, 0.72, 16.09], [9.586, 7.378, 6.72], [9.504, 0.503, 5.295], [8.792, 3.213, 5.295], [6.974, 1.133, 5.105], [4.61, 2.986, 11.571], [6.045, 9.573, 6.45], [7.058, 0.154, 12.207], [5.433, 1.809, 6.992], [8.686, 4.574, 6.24], [10.137, 0.584, 13.919], [0.176, 7.029, 13.987], [2.678, 3.98, 9.242], [1.196, 0.878, 8.246], [0.154, 5.726, 10.34], [10.424, 8.464, 5.823], [8.162, 9.117, 17.123], [6.788, 3.747, 16.602], [8.164, 2.331, 21.017], [8.603, 6.452, 19.318], [9.904, 1.143, 22.84], [2.774, 3.029, 20.25], [6.174, 9.946, 18.666], [7.868, 4.766, 20.247], [6.34, 8.265, 17.124], [9.75, 3.616, 20.555], [10.127, 9.129, 20.557], [4.252, 0.078, 17.511], [6.404, 4.922, 24.228], [-0.229, 5.431, 20.06], [4.655, 8.874, 24.593], [4.658, 2.566, 20.954], [4.656, 7.506, 23.122], [2.638, 7.952, 18.922], [2.9, 3.672, 22.642], [6.404, 6.39, 22.834], [9.907, 3.671, 22.645], [9.904, 4.92, 24.231], [2.902, 1.142, 22.837], [8.107, 0.218, 18.155], [4.651, 3.625, 24.593], [1.157, 8.871, 24.594], [6.135, 6.612, 15.954], [9.903, 6.39, 22.838], [4.457, 8.728, 17.008], [1.156, 3.624, 24.605], [1.153, 0.813, 24.655], [8.154, 0.817, 24.654], [1.175, 10.233, 20.639], [8.15, 6.069, 24.652], [6.411, 3.669, 22.645], [4.655, 0.815, 24.647], [8.173, 7.639, 21.005], [4.654, 2.256, 23.121], [6.411, 8.919, 22.639], [9.955, 2.461, 14.822], [1.153, 7.505, 23.119], [1.153, 6.067, 24.652], [8.155, 7.508, 23.12], [1.442, 6.473, 19.272], [8.267, 1.184, 15.964], [10.098, 7.794, 19.046], [6.267, 2.052, 14.755], [1.196, 7.636, 21.047], [9.904, 10.168, 24.225], [2.868, 9.136, 20.444], [8.853, 9.99, 12.058], [7.339, -0.028, 13.901], [2.906, 6.391, 22.838], [6.406, 10.171, 24.224], [9.906, 8.92, 22.638], [8.314, 10.034, 20.047], [6.521, 3.338, 20.527], [6.744, 7.359, 18.888], [1.153, 2.258, 23.129], [8.156, 2.26, 23.126], [2.903, 10.167, 24.224], [8.159, 3.625, 24.603], [2.571, 4.836, 19.745], [3.637, 0.133, 19.37], [2.903, 4.92, 24.229], [6.408, 1.142, 22.834], [1.011, 2.647, 21.031], [4.656, 6.068, 24.655], [8.157, 8.874, 24.595], [6.53, 8.772, 20.383], [2.903, 8.919, 22.637], [1.854, 2.101, 18.551], [7.005, 0.749, 15.172], [2.764, 2.639, 15.526], [0.417, 1.848, 18.07], [2.823, 1.128, 12.004], [0.472, 1.939, 16.527], [4.5, 6.815, 14.141], [0.911, 5.834, 17.396], [10.11, 6.819, 15.505], [4.872, 2.198, 17.26], [0.731, 4.481, 11.86], [10.21, 4.326, 15.823], [6.098, 10.439, 16.077], [5.568, 4.09, 18.783], [4.718, 8.166, 20.953], [10.212, 0.516, 18.379], [6.013, 3.06, 17.762], [1.267, 2.857, 14.118], [0.855, 9.932, 12.017], [7.013, 2.165, 18.566], [5.104, 5.796, 15.184], [9.992, 2.942, 18.639], [8.885, 5.794, 17.394], [10.089, 9.941, 12.92], [9.788, 3.034, 12.116], [5.966, 4.754, 14.328], [4.061, 5.036, 15.915], [10.158, 5.646, 16.546]]}, "run_times": ["melt and quench of 2 cells with the learned potential PET-MAD, 64 runs (171 atoms): 2,550 to 6,141 s each on 4 vCPUs (AMD EPYC, Intel Xeon).", "r²SCAN relaxation, 126 runs (171 atoms): 370 to 3,231 s each on 16 vCPUs (AMD EPYC, Intel Xeon).", "HSE06 single point, 4 runs (171 atoms): 713 to 1,000 s each on 16 vCPUs (AMD EPYC)."]}